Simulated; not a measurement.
{"step": "CH2CHO* → CH2CO* + H*", "face": "Pt(111)", "about": "Part of a network of reactions for the thermal atomic layer deposition of Pt on itself. The slab was cut from the crystal at rev-vdW-DF2's lattice (a = 3.954 Å), and is 6.8 Å thick, with its lowest 50% of atoms held. In rev-vdW-DF2's tests of this slab with Cl, CO and an adatom, a finer k-mesh than the energies' moved an energy of adsorption by up to 0.02 eV (1.5%), a wider cell (where the site was the same) by 0.03 eV (1.7%), and more held layers by 0.04 eV (2.7%), where the percentages are of those energies' mean size.", "method": "Plane-wave PAW DFT in our DFT code. rev-vdW-DF2 made the structures and vibrations, from starts that learned potentials proposed, and r²SCAN+rVV10, optB88-vdW and RPBE are single points on those structures. optB88-vdW is close kin to rev-vdW-DF2, so their agreement shows little, and RPBE has no dispersion, so it binds large fragments too weakly. A star marks what is adsorbed. Each fragment is alone in its cell on a clean face, where a film that grows is crowded and rough. Energies are electronic, with no zero-point energy unless they say so. The slab is Pt76, with its lowest 38 atoms held, in a cell of 1.29 nm² by 22.5 Å, with a dipole correction. Its k-mesh is 2×2 shifted for structures and 3×3 shifted for energies, which are extrapolated from a Gaussian smearing of 0.2 eV. Each energy had a search for lower electronic states. rev-vdW-DF2's also tested for a magnet, and the other methods have spin only where it found one. Wavenumbers are with the slab held still, so by the reduced mass the stretch of a bond to one of its atoms is too low, by up to about half where that atom is much the lighter. Reactants and products are each at their lowest found, and apart, from runs that aren't among those timed here. Atoms count as bonded within 1.22 times the sum of their covalent radii plus 0.1 Å, and hollows of different stacking aren't told apart.", "search": "The learned potential PET-MAD began 18 scans and 40 guesses with the bonds half made, and refined the lowest, which it also tried at 24 other places. Another learned potential climbed from 32 copies of the lowest tops. DFT tried 2 of the lowest paths, and a lower one may exist. Moves between sites and conformers are taken to be faster than the step. One calculator jumped between all these structures, which is the likely cause of any warning on its trajectory's energy.", "known_errors": ["Against 15 barriers of small molecules on Ru, Rh, Ir and NiAl, derived from measurements (three are those of functionals that match molecular beams, one of them RPBE), the mean absolute error was 0.41 eV (46% of the mean size) in rev-vdW-DF2, 0.50 (55%) in r²SCAN+rVV10, 0.35 (39%) in optB88-vdW and 0.16 (18%) in RPBE. On average rev-vdW-DF2 put the 7 from the gas 0.56 eV (77%) too low, the 5 splittings on the surface 0.29 eV (31%) too low and the 3 recombinations 0.28 eV (22%) too high. In rev-vdW-DF2, 29 differences between them of over 0.2 eV (0.87 on average) were 58% off, and 86% had the right sign. So rev-vdW-DF2 missed our pass mark (0.2 eV and 25%, with differences under 50% off and 85% right in sign). RPBE met it. Trends between faces are barely tested. No measured case had a halogen, a precursor or a large ligand, or was on Mo or a silicide.", "A random 162 steps were searched again on PET-MAD alone, about three times as hard and from another seed. In rev-vdW-DF2 its top was over 0.1 eV lower (about 14% of a typical barrier) in 24, and that much higher in 11. Only 10 of the lower ones were converged saddles that lead to the products, and those were at most 0.5 eV lower.", "As a test of the program alone, VASP made r²SCAN+rVV10 single points on the same structures for 1099 steps of smaller fragments without spin. Its barriers differed from our DFT code's by a mean 0.004 eV (0.6% of their mean size), and by at most 0.03."], "outcome": "The top is a saddle that was converged on DFT's forces, with a negative curvature along its mode. DFT relaxations from its two sides gave the structures before and after it. Those could stop at 0.05 eV/Å, so either may be a shelf and no true minimum.", "top_above_the_reactants_eV": {"rev-vdW-DF2": 0.32, "r²SCAN+rVV10": 0.32, "optB88-vdW": 0.38, "RPBE": 0.3, "range": "0.08 eV, 24% of their mean size (0.06 eV without RPBE)"}, "reaction_energy_eV": {"rev-vdW-DF2": -0.66, "r²SCAN+rVV10": -0.74, "optB88-vdW": -0.58, "RPBE": -0.67, "range": "0.16 eV, 24% of their mean size (0.16 eV without RPBE)", "signs": "agree"}, "rates": {"about": "By transition-state theory, at kT/h over the highest in free energy of the top and the two sides, with no tunnelling, diffusion or count of equivalent paths. Where two fragments meet, a constant is per site, and is to be multiplied by both coverages. The adsorbate's atoms vibrate harmonically on a rigid slab, with imaginary modes and those under 50 cm⁻¹ raised to that, which understates the entropy of what is loosely bound.", "°C": [200, 300, 400], "forward": {"rev-vdW-DF2_zero_point_change_to_the_top_eV": -0.13, "rev-vdW-DF2_prefactor_over_the_top_at_300_°C_per_s": "7.4e+12", "log10_rate_constant_per_s": {"rev-vdW-DF2": [10.8, 11.2, 11.5], "r²SCAN+rVV10": [10.8, 11.2, 11.5], "optB88-vdW": [10.2, 10.7, 11.1], "RPBE": [11.0, 11.4, 11.7], "range": [0.8, 0.7, 0.6], "range_without_RPBE": [0.6, 0.5, 0.4]}}, "backward": {"rev-vdW-DF2_zero_point_change_to_the_top_eV": 0.02, "rev-vdW-DF2_prefactor_over_the_top_at_300_°C_per_s": "1.1e+13", "log10_rate_constant_per_s": {"rev-vdW-DF2": [2.4, 4.3, 5.6], "r²SCAN+rVV10": [1.6, 3.6, 5.0], "optB88-vdW": [2.6, 4.5, 5.8], "RPBE": [2.5, 4.3, 5.7], "range": [1.0, 0.9, 0.8], "range_without_RPBE": [1.0, 0.9, 0.8]}}}, "in_rev-vdW-DF2": {"apart": {"CH2CHO*": "C to 1 Pt; O to 1 Pt", "CH2CO*": "C to 1 Pt (×2)", "H*": "H to 3 Pt"}, "along_the_path": {"before": {"eV_against_the_top_on_the_structures_mesh": -0.13, "parting_C4–H5_Å": 1.17, "bonded": "C to 1 Pt"}, "top": {"eV_against_the_top_on_the_structures_mesh": 0.0, "parting_C4–H5_Å": 1.46, "bonded": "C to 1 Pt (×2); H to 1 Pt"}, "after": {"eV_against_the_top_on_the_structures_mesh": -0.76, "parting_C4–H5_Å": 2.54, "bonded": "C to 1 Pt (×2); H to 2 Pt"}}, "at_the_top": {"bonds_to_the_slab_Å": {"C1–Pt(s)": [2.08], "C4–Pt(s)": [2.4], "H5–Pt(s)": [1.66]}, "own_bonds_Å": {"C1–H2": 1.1, "C1–H3": 1.1, "C1–C4": 1.48, "C4–O6": 1.19}, "bader_charge_e": 0.05, "bader_charges_e": {"C1": -0.04, "H2": 0.07, "H3": 0.07, "C4": 0.97, "H5": 0.02, "O6": -1.04}, "work_function_eV": {"clean": 5.95, "with_it": 5.66}, "d_band_centre_of_the_bonded_atoms_when_clean_eV": -2.18, "largest_move_of_a_slab_atom_Å": 0.15, "wavenumbers_cm-1": "486i 70 99 143 211 381 526 597 690 735 923 1019 1053 1353 1703 1815 2948 3027", "structure_Å": "C1 0.00 0.00 2.15; H2 -0.88 -0.28 2.74; H3 0.41 0.97 2.45; C4 1.03 -1.05 2.27; H5 2.32 -0.61 1.75; O6 1.14 -2.00 2.98; Pt(s) -0.47 0.18 0.13; Pt(s) 2.13 -0.94 0.14"}}, "run_times": ["a search for a fragment's poses with the learned potential PET-MAD (82 atoms): 722 s on 16 vCPUs (AMD EPYC).", "a search for a step's saddles with the learned potential PET-MAD (82 atoms): 739 s on 16 vCPUs (Intel Xeon).", "rev-vdW-DF2 search for a saddle and its ends in our DFT code, with the learned potential PET-MAD choosing the steps (82 atoms): 749 s on 16 vCPUs (AMD EPYC).", "rev-vdW-DF2 relaxation of a slab in our DFT code (76 atoms): 85 s on 16 vCPUs (Intel Xeon).", "rev-vdW-DF2 single point on a slab in our DFT code, with a search for lower electronic states, 3 runs (76 to 82 atoms): 46 to 629 s each on 16 vCPUs (AMD EPYC, Intel Xeon).", "r²SCAN+rVV10 single point on a slab in our DFT code, with a search for lower electronic states, 2 runs (76 to 82 atoms): 208 to 259 s each on 16 vCPUs (AMD EPYC).", "optB88-vdW single point on a slab in our DFT code, with a search for lower electronic states, 2 runs (76 to 82 atoms): 71 s each on 16 vCPUs (AMD EPYC).", "RPBE single point on a slab in our DFT code, with a search for lower electronic states, 2 runs (76 to 82 atoms): 61 to 78 s each on 16 vCPUs (AMD EPYC).", "searches for saddles and their ends with a learned potential, and not DFT (82 atoms): 17 s on one shared H100.", "rev-vdW-DF2 force constants of an adsorbate by finite differences in our DFT code (82 atoms): 1,465 s on 16 vCPUs (Intel Xeon)."]}